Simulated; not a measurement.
{"material": "Ru(0001) on HfGeO₄(001) (scheelite structure)", "family": "metal films on oxides and halides", "design": {"metal": "Ru(0001)", "substrate": "HfGeO4(001)"}, "interface": "Ru(0001) on HfGeO₄(001) (scheelite structure)", "metal_structure": "hcp", "model": "A clean film on a clean face, at 0 K. It is strained to a common cell with at least six of its atoms to a layer, and never to a smaller one or a multiple of that, even where the two lattices match, so it usually meets the face at many different sites. The work of adhesion is the work to part them, or twice the metal's surface energy if that is less. The contact angle follows from it by the Young–Dupré equation.", "method": "r²SCAN+rVV10 with PAW at 450 eV, in the DFT code. The learned potential PET-MAD searched for the face's reconstruction and the film's placing, and DFT relaxed the lowest that it found, with the ceramic's lower half held and the film's outer layers rigid. There is no dipole correction. Each material's crystal and surface energy, and an insulator's band edges, were calculated once beforehand, and aren't among this design's timed runs.", "check_against_measurements": {"summary": "The work of adhesion was compared with published wetting, mostly read at second hand (Harding 1970, Ogino 1973, Li 1992, Gladkikh 2015, and others). Nearly all is of liquid drops, whose works were divided by 0.78, the median ratio of the liquids' measured tensions to the calculated surface energies. On 46 pairs, changes were 0.73 J/m² off, against 0.84 for predicting none, but changes of substrate alone were no better than predicting none, and Fe, Co and Ni on silica came out about 1 J/m² too low. So the least change is supported only for a change of metal. A single contact angle, fitted to all pairs, does better, at 0.60. Pairs that reacted in the laboratory were left out, though some are allowed here, such as Ti on MgO. The angle was not scored, and the height and the barrier are unchecked. Three pairs that were found later, on Y₂O₃ and BaTiO₃, were missed by 0.4 to 0.6 J/m², and leave those figures nearly as they are. Only 16 of the listed crystals were compared, so the rest are unchecked, as are films of Sb, Bi and compounds.", "properties": {"work of adhesion": {"bar": "missed, with an error in a change of 0.73 J/m² where at most 0.45 was allowed, and 73% of signs right where 80% were needed", "least_change_taken_as_resolved": "0.8 J/m²"}}, "failed": {"a work of adhesion's change between two substrates": "an error in a change of 0.68 J/m², against a bar of 0.45 and 0.60 for predicting no change"}}, "known_limit": "The work to part is the strained film's, while the metal's surface energy is the unstrained one. The contact angle, the cap on the work of adhesion and any interface energy therefore mix the two, and may be biased where the strain changes the film's area by over 5%, as it does in this cell. The size of that bias wasn't calculated.", "caution": "Some of these results are doubtful; see the notes after them.", "work_of_adhesion_J_per_m2": 1.7, "work_to_part_J_per_m2": 1.7, "work_to_part_before_sides_relax_J_per_m2": 2.96, "work_to_part_by_PET_MAD_J_per_m2": 1.15, "given_back_as_sides_relax_J_per_m2": {"film": 0.06, "ceramic": 1.19}, "contact_angle_degrees": 118, "metal_surface_energy_J_per_m2": 3.24, "ceramic_surface_energy_mean_of_both_faces_J_per_m2": 1.44, "first_layer_above_highest_ceramic_atom_angstrom": 1.49, "first_layer_to_nearest_ceramic_atom": {"Ru–O": {"least_angstrom": 2.06, "mean_angstrom": 2.36, "film_atoms": 14, "film_atoms_near_the_least": 10, "near_means_within_angstrom": 0.35}, "Ru–Hf": {"least_angstrom": 3.11, "mean_angstrom": 3.52, "film_atoms": 14, "film_atoms_near_the_least": 7, "near_means_within_angstrom": 0.35}, "Ru–Ge": {"least_angstrom": 2.51, "mean_angstrom": 3.25, "film_atoms": 14, "film_atoms_near_the_least": 3, "near_means_within_angstrom": 0.35}}, "in_the_top_angstrom_of_a_cell_of_the_bare_face": "2 O, 1 Ge and 1 Hf", "area_angstrom2": 93.9, "film_principal_strains": [0.0379, 0.0272], "angle_as_laid_between_film_shortest_in_plane_bond_and_face_shortest_repeat_degrees": 0.0, "k_mesh": [5, 2, 1], "electron_barrier_with_HSE06_edges_eV": 2.07, "ceramic_HSE06_gap_on_its_mesh_eV": 6.27, "barrier_range_over_the_middle_atoms_eV": 0.36, "barrier_definition": "The bulk's HSE06 conduction edge, lined up on the electrostatic potential at the slab's middle atoms, less the slab's r²SCAN+rVV10 Fermi level. The range is the span of those atoms' line-ups. That span is between single sites of a thin, relaxed slab, and isn't the mean's error. In 173 test designs the innermost atoms alone moved the mean by at most about 0.25 eV.", "bulk_HSE06_and_r2SCAN_edges_seconds_on_16_CPUs": 67, "crystals": ["HfGeO₄ is indexed in I41/a, with a = 4.846 Å, c = 10.479 Å, as DFT relaxed it. It started from the Crystallography Open Database's entry 1001684, which PET-MAD relaxed first."], "structure_relaxed_by_PET_MAD": {"cell_angstrom": [[4.846, 0.0, 0.0], [0.0, 19.383, 0.0], [0.0, 0.0, 29.004]], "elements": ["O", "O", "O", "O", "O", "O", "O", "O", "Hf", "Hf", "Hf", "Hf", "Ge", "Ge", "Ge", "Ge", "O", "O", "O", "O", "O", "O", "O", "O", "O", "O", "O", "O", "O", "O", "O", "O", "Ge", "Ge", "Ge", "Ge", "Hf", "Hf", "Hf", "Hf", "O", "O", "O", "O", "O", "O", "O", "O", "O", "O", "O", "O", "O", "O", "O", "O", "Hf", "Hf", "Hf", "Hf", "Ge", "Ge", "Ge", "Ge", "O", "O", "O", "O", "O", "O", "O", "O", "O", "O", "O", "O", "O", "O", "O", "O", "Hf", "Hf", "Hf", "Hf", "Ge", "Ge", "Ge", "Ge", "O", "O", "O", "O", "O", "O", "O", "O", "Ru", "Ru", "Ru", "Ru", "Ru", "Ru", "Ru", "Ru", "Ru", "Ru", "Ru", "Ru", "Ru", "Ru", "Ru", "Ru", "Ru", "Ru", "Ru", "Ru", "Ru", "Ru", "Ru", "Ru", "Ru", "Ru", "Ru", "Ru", "Ru", "Ru", "Ru", "Ru", "Ru", "Ru", "Ru", "Ru", "Ru", "Ru", "Ru", "Ru", "Ru", "Ru", "Ru", "Ru", "Ru", "Ru", "Ru", "Ru", "Ru", "Ru", "Ru", "Ru", "Ru", "Ru", "Ru", "Ru"], "positions_angstrom": [[1.046, 1.183, 5.5], [1.046, 6.029, 5.5], [1.046, 10.874, 5.5], [1.046, 15.72, 5.5], [3.799, 3.662, 5.5], [3.799, 8.507, 5.5], [3.799, 13.353, 5.5], [3.799, 18.198, 5.5], [2.423, 4.845, 6.467], [2.423, 9.691, 6.467], [2.423, 14.537, 6.467], [2.423, 19.382, 6.467], [0.0, 2.422, 6.219], [0.0, 7.268, 6.219], [0.0, 12.114, 6.219], [0.0, 16.959, 6.219], [1.24, 3.304, 7.172], [1.24, 8.15, 7.172], [1.24, 12.995, 7.172], [1.24, 17.841, 7.172], [3.606, 1.541, 7.172], [3.606, 6.387, 7.172], [3.606, 11.232, 7.172], [3.606, 16.078, 7.172], [3.52, 4.006, 8.188], [3.52, 8.852, 8.188], [3.52, 13.697, 8.188], [3.52, 18.543, 8.188], [1.326, 0.839, 8.188], [1.326, 5.685, 8.188], [1.326, 10.53, 8.188], [1.326, 15.376, 8.188], [4.846, 19.382, 9.004], [4.846, 4.846, 9.004], [4.846, 9.691, 9.004], [4.846, 14.537, 9.004], [2.423, 2.423, 9.004], [2.423, 7.268, 9.004], [2.423, 12.114, 9.004], [2.423, 16.96, 9.004], [4.01, 1.3, 9.866], [4.01, 6.145, 9.866], [4.01, 10.991, 9.866], [4.01, 15.837, 9.866], [0.836, 3.546, 9.866], [0.836, 8.392, 9.866], [0.836, 13.237, 9.866], [0.836, 18.083, 9.866], [1.576, 1.308, 10.796], [1.545, 6.145, 10.774], [1.597, 11.007, 10.812], [1.613, 15.872, 10.87], [3.234, 3.511, 10.867], [3.251, 8.388, 10.798], [3.286, 13.226, 10.777], [3.274, 18.064, 10.821], [4.848, 2.36, 11.642], [4.827, 7.269, 11.582], [4.873, 12.148, 11.6], [4.848, 16.98, 11.661], [2.417, 19.376, 11.623], [2.307, 4.798, 11.621], [2.437, 9.704, 11.637], [2.528, 14.573, 11.629], [3.706, 0.842, 12.473], [3.534, 5.782, 12.469], [3.746, 10.555, 12.504], [3.897, 15.328, 12.461], [0.934, 4.045, 12.486], [1.141, 8.828, 12.498], [1.274, 13.654, 12.494], [1.106, 18.549, 12.454], [1.106, 1.645, 13.513], [1.033, 6.417, 13.428], [1.215, 11.206, 13.487], [1.314, 16.176, 13.745], [3.359, 3.353, 13.658], [3.69, 8.189, 13.45], [3.84, 12.944, 13.422], [3.714, 17.709, 13.606], [4.85, 19.336, 14.129], [4.594, 4.868, 14.084], [4.856, 9.707, 14.215], [5.055, 14.562, 14.175], [2.309, 2.312, 14.761], [2.357, 7.288, 14.193], [2.52, 12.129, 14.248], [2.555, 16.973, 14.894], [0.477, 4.052, 15.734], [1.434, 8.488, 15.108], [1.532, 13.301, 15.129], [1.514, 18.612, 15.169], [3.58, 1.076, 15.158], [3.327, 6.146, 15.134], [3.473, 10.966, 15.231], [3.506, 15.289, 15.142], [3.705, 1.089, 17.21], [6.154, -0.332, 17.188], [3.76, 3.899, 17.264], [6.201, 2.584, 17.076], [3.669, 6.632, 17.208], [6.11, 5.266, 17.278], [3.745, 9.456, 17.22], [6.139, 8.103, 17.195], [3.739, 12.102, 17.227], [6.133, 10.796, 17.295], [3.727, 14.991, 17.177], [6.187, 13.527, 17.191], [3.695, 17.685, 17.232], [6.177, 16.336, 17.228], [4.547, 2.486, 19.239], [6.94, 1.131, 19.194], [4.529, 5.304, 19.271], [6.948, 3.869, 19.253], [4.529, 8.037, 19.213], [6.959, 6.699, 19.239], [4.536, 10.803, 19.279], [6.96, 9.404, 19.275], [4.547, 13.577, 19.203], [6.98, 12.216, 19.265], [4.533, 16.326, 19.25], [6.968, 14.947, 19.225], [4.554, -0.252, 19.236], [6.947, 17.74, 19.259], [3.725, 1.119, 21.376], [6.148, -0.265, 21.376], [3.725, 3.888, 21.376], [6.148, 2.504, 21.376], [3.725, 6.657, 21.376], [6.148, 5.273, 21.376], [3.725, 9.426, 21.376], [6.148, 8.042, 21.376], [3.725, 12.195, 21.376], [6.148, 10.811, 21.376], [3.725, 14.964, 21.376], [6.148, 13.58, 21.376], [3.725, 17.733, 21.376], [6.148, 16.349, 21.376], [4.533, 2.504, 23.504], [6.956, 1.119, 23.504], [4.533, 5.273, 23.504], [6.956, 3.888, 23.504], [4.533, 8.042, 23.504], [6.956, 6.657, 23.504], [4.533, 10.811, 23.504], [6.956, 9.426, 23.504], [4.533, 13.58, 23.504], [6.956, 12.195, 23.504], [4.533, 16.348, 23.504], [6.956, 14.964, 23.504], [4.533, -0.265, 23.504], [6.956, 17.733, 23.504]]}, "structure_relaxed_by_DFT": {"cell_angstrom": [[4.846, 0.0, 0.0], [0.0, 19.383, 0.0], [0.0, 0.0, 29.004]], "elements": ["O", "O", "O", "O", "O", "O", "O", "O", "Hf", "Hf", "Hf", "Hf", "Ge", "Ge", "Ge", "Ge", "O", "O", "O", "O", "O", "O", "O", "O", "O", "O", "O", "O", "O", "O", "O", "O", "Ge", "Ge", "Ge", "Ge", "Hf", "Hf", "Hf", "Hf", "O", "O", "O", "O", "O", "O", "O", "O", "O", "O", "O", "O", "O", "O", "O", "O", "Hf", "Hf", "Hf", "Hf", "Ge", "Ge", "Ge", "Ge", "O", "O", "O", "O", "O", "O", "O", "O", "O", "O", "O", "O", "O", "O", "O", "O", "Hf", "Hf", "Hf", "Hf", "Ge", "Ge", "Ge", "Ge", "O", "O", "O", "O", "O", "O", "O", "O", "Ru", "Ru", "Ru", "Ru", "Ru", "Ru", "Ru", "Ru", "Ru", "Ru", "Ru", "Ru", "Ru", "Ru", "Ru", "Ru", "Ru", "Ru", "Ru", "Ru", "Ru", "Ru", "Ru", "Ru", "Ru", "Ru", "Ru", "Ru", "Ru", "Ru", "Ru", "Ru", "Ru", "Ru", "Ru", "Ru", "Ru", "Ru", "Ru", "Ru", "Ru", "Ru", "Ru", "Ru", "Ru", "Ru", "Ru", "Ru", "Ru", "Ru", "Ru", "Ru", "Ru", "Ru", "Ru", "Ru"], "positions_angstrom": [[1.046, 1.183, 5.5], [1.046, 6.029, 5.5], [1.046, 10.874, 5.5], [1.046, 15.72, 5.5], [3.799, 3.662, 5.5], [3.799, 8.507, 5.5], [3.799, 13.353, 5.5], [3.799, 18.198, 5.5], [2.423, 4.845, 6.467], [2.423, 9.691, 6.467], [2.423, 14.537, 6.467], [2.423, 19.382, 6.467], [0.0, 2.422, 6.219], [0.0, 7.268, 6.219], [0.0, 12.114, 6.219], [0.0, 16.959, 6.219], [1.24, 3.304, 7.172], [1.24, 8.15, 7.172], [1.24, 12.995, 7.172], [1.24, 17.841, 7.172], [3.606, 1.541, 7.172], [3.606, 6.387, 7.172], [3.606, 11.232, 7.172], [3.606, 16.078, 7.172], [3.52, 4.006, 8.188], [3.52, 8.852, 8.188], [3.52, 13.697, 8.188], [3.52, 18.543, 8.188], [1.326, 0.839, 8.188], [1.326, 5.685, 8.188], [1.326, 10.53, 8.188], [1.326, 15.376, 8.188], [4.846, 19.382, 9.004], [4.846, 4.846, 9.004], [4.846, 9.691, 9.004], [4.846, 14.537, 9.004], [2.423, 2.423, 9.004], [2.423, 7.268, 9.004], [2.423, 12.114, 9.004], [2.423, 16.96, 9.004], [4.01, 1.3, 9.866], [4.01, 6.145, 9.866], [4.01, 10.991, 9.866], [4.01, 15.837, 9.866], [0.836, 3.546, 9.866], [0.836, 8.392, 9.866], [0.836, 13.237, 9.866], [0.836, 18.083, 9.866], [1.574, 1.315, 10.78], [1.539, 6.142, 10.753], [1.589, 10.994, 10.788], [1.608, 15.854, 10.84], [3.237, 3.523, 10.832], [3.254, 8.399, 10.778], [3.287, 13.223, 10.757], [3.272, 18.058, 10.806], [4.837, 2.366, 11.683], [4.824, 7.276, 11.6], [4.871, 12.139, 11.622], [4.859, 16.972, 11.699], [2.415, 19.378, 11.611], [2.306, 4.796, 11.617], [2.43, 9.702, 11.646], [2.527, 14.569, 11.627], [3.707, 0.826, 12.456], [3.527, 5.791, 12.44], [3.724, 10.565, 12.498], [3.902, 15.311, 12.436], [0.943, 4.054, 12.481], [1.148, 8.815, 12.49], [1.292, 13.633, 12.486], [1.101, 18.563, 12.433], [1.114, 1.637, 13.471], [1.019, 6.418, 13.394], [1.189, 11.194, 13.444], [1.301, 16.177, 13.638], [3.402, 3.335, 13.564], [3.694, 8.198, 13.423], [3.851, 12.95, 13.395], [3.727, 17.693, 13.574], [4.853, 19.321, 14.134], [4.581, 4.892, 14.081], [4.84, 9.715, 14.254], [5.062, 14.565, 14.18], [2.334, 2.32, 14.704], [2.344, 7.309, 14.146], [2.501, 12.137, 14.179], [2.543, 16.95, 14.849], [0.457, 3.998, 15.666], [1.443, 8.492, 15.083], [1.528, 13.283, 15.089], [1.562, 18.632, 15.096], [3.602, 1.108, 15.098], [3.273, 6.132, 15.079], [3.416, 10.984, 15.191], [3.474, 15.252, 15.07], [3.709, 1.081, 17.154], [6.179, -0.354, 17.134], [3.775, 3.907, 17.209], [6.209, 2.557, 17.007], [3.665, 6.623, 17.153], [6.117, 5.247, 17.209], [3.754, 9.445, 17.152], [6.145, 8.079, 17.166], [3.733, 12.088, 17.178], [6.153, 10.776, 17.208], [3.714, 14.994, 17.126], [6.19, 13.531, 17.148], [3.704, 17.674, 17.183], [6.191, 16.336, 17.169], [4.539, 2.484, 19.18], [6.943, 1.114, 19.146], [4.536, 5.282, 19.2], [6.954, 3.864, 19.183], [4.519, 8.033, 19.148], [6.961, 6.66, 19.172], [4.555, 10.785, 19.184], [6.959, 9.409, 19.204], [4.541, 13.564, 19.138], [6.973, 12.182, 19.195], [4.544, 16.32, 19.181], [6.966, 14.949, 19.169], [4.556, -0.266, 19.161], [6.952, 17.72, 19.191], [3.727, 1.107, 21.252], [6.15, -0.277, 21.252], [3.727, 3.876, 21.252], [6.15, 2.492, 21.252], [3.727, 6.645, 21.252], [6.15, 5.261, 21.252], [3.727, 9.414, 21.252], [6.15, 8.03, 21.252], [3.727, 12.183, 21.252], [6.15, 10.798, 21.252], [3.727, 14.952, 21.252], [6.15, 13.567, 21.252], [3.727, 17.721, 21.252], [6.15, 16.336, 21.252], [4.535, 2.492, 23.38], [6.958, 1.107, 23.38], [4.535, 5.261, 23.38], [6.958, 3.876, 23.38], [4.535, 8.03, 23.38], [6.958, 6.645, 23.38], [4.535, 10.798, 23.38], [6.958, 9.414, 23.38], [4.535, 13.567, 23.38], [6.958, 12.183, 23.38], [4.535, 16.336, 23.38], [6.958, 14.952, 23.38], [4.535, -0.277, 23.38], [6.958, 17.721, 23.38]]}, "notes_on_the_results": {"warnings": ["The ceramic's top, from which the height is taken, is at its highest O, and 0.52 Å above the bare face's. Of the atoms in its outer 1 Å, 1 of 8 O has risen by 0.52 Å, 2 of 4 Ge have risen by 0.27 to 0.42 Å, 2 of 4 Ge have sunk by 0.25 to 0.29 Å and 1 of 4 Hf has sunk by 0.10 Å. The rest have kept their heights within 0.1 Å."]}, "run_times": ["search of a film's placings with PET-MAD (152 atoms): 87 s on 16 vCPUs (Intel Xeon).", "r²SCAN+rVV10 relaxation of a slab, 5 runs (56 to 152 atoms): 76 to 927 s each on 16 vCPUs (AMD EPYC, Intel Xeon).", "r²SCAN+rVV10 levels of a slab (152 atoms): 138 s on 16 vCPUs (AMD EPYC)."]}